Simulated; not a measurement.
{"formula": "LuV2O6", "space_group": "P-1", "property": "refractive index and optical absorption", "method": {"name": "r²SCAN+U by independent particles, moved to HSE06's gap, without excitons, local fields, phonons or spin–orbit coupling", "program": "dft", "known_error": "We have no test on magnets, and in our tests on 54 other crystals with direct gaps over 1.2 eV, it missed the refractive index measured below the gap by 3% on average."}, "notes": ["r²SCAN puts lutetium's filled 4f level too high, so it may form the valence top here or mix into it, where a real crystal's doesn't.", "The onsets share the error of HSE06's gap. In our tests on seven magnetic oxides of Ti or V, HSE06's gap was 0.9 to 2.2 eV wider than the measured one.", "The remaining notes are on the crystal's structure and ground state.", "r²SCAN+U can choose the wrong magnetic order, or give one to a crystal that really has none.", "A U can give moments to a compound with one d electron that really has none, as it does the metal SrVO₃, and VO₂, whose ions really pair.", "With a U, an order of the d orbitals can distort a crystal far more than it really does."], "caution": "Some of these results are doubtful; see the notes after them.", "structure": {"cell": {"a": 5.083, "b": 6.584, "c": 7.247, "alpha": 74.67, "beta": 69.52, "gamma": 69.78}, "sites": [["Lu", "2i", 0.0266, 0.0337, 0.2197], ["V", "2i", 0.2476, 0.3572, 0.3547], ["V", "2i", 0.2823, 0.3794, 0.8333], ["O", "2i", 0.1415, 0.3836, 0.1238], ["O", "2i", 0.1774, 0.4487, 0.5865], ["O", "2i", 0.188, 0.1199, 0.8971], ["O", "2i", 0.1988, 0.1053, 0.4491], ["O", "2i", 0.3478, 0.7061, 0.2243], ["O", "2i", 0.381, 0.6923, 0.7439]], "relaxed_in": "r²SCAN+U (U = 1 eV on V)", "starting_structure": "a calculated one from the Alexandria database"}, "values": {"refractive_index_at_long_wavelengths": 2.29, "electronic_permittivity": 5.24, "refractive_index_at_589_nm": 2.45, "refractive_index_at_589_nm_by_polarisation": {"at 37° from b": 2.26, "at 36° from c": 2.51, "at 55° from c": 2.56}, "birefringence_at_long_wavelengths": 0.21, "birefringence_at_589_nm": 0.294, "abbe_number": null, "onset_of_direct_absorption_at_1_per_μm_eV": 2.61, "onset_above_band_gap_eV": 0.01, "onset_of_direct_absorption_at_10_per_μm_eV": 2.66, "direct_absorption_at_589_nm_per_μm": 0, "efficiency_of_an_ideal_solar_cell_0.5_μm_thick_by_direct_absorption_percent": 9.7}, "ground_state": {"method": "r²SCAN+U", "program": "dft", "energy_above_hull_meV_per_atom": 63, "magnetic_order": "antiferromagnetic", "kind_of_order_is_decided_in_this_method": false}, "notes_on_the_results": {"notes": ["Every transition is moved up by 1.34 eV, which makes the least direct gap 2.61 eV, as in HSE06. That is also its band gap, to within 0.02 eV.", "The transition across r²SCAN+U's least direct gap is weak: its Kane energy 2|p|²/m is 0.01 eV, as a mean over polarisations. No transition at that point up to 3.0 eV higher has a mean Kane energy of 1 eV. But absorption is strong just above that gap, so the transition across the least direct gap doesn't describe the edge.", "The polarisations' onsets lie close together: their spread, from where one reaches 1 per μm to where all do, is 0.01 eV.", "Up to 10 eV, the mean ε₂, smoothed, has peaks of 3.1 at 2.8 eV, 6.1 at 5.3 eV and 6.0 at 7.7 eV.", "The mean index rises by 0.3277 from 656 to 486 nm, for an Abbe number of 4.4, which doesn't count, since the crystal absorbs at or near those wavelengths.", "Sunlight (AM1.5G) offers 5.0 mA/cm² above the band gap of 2.61 eV, of which a film 500 nm thick on a mirror, with no reflection at its front, absorbs 4.5. With only the radiative loss of a perfect absorber with that gap, a film's efficiency would be 9.7%. That is as uncertain as the absorption near the edge.", "The shift exceeds the gap that it corrects, so the strength of the absorption near the edge is uncertain. Where that absorption is strong, the index is uncertain too, even at long wavelengths. In a magnet one shift for all transitions is crude, and those within an ion's own shell, which colour many such crystals, are missing.", "The remaining notes are on the crystal's structure and ground state.", "The crystal's relaxation began in space group C2/m with 9 atoms in the primitive cell, and didn't keep that symmetry.", "Against the structure on which the magnetic orders were first compared, the lowest one's relaxation strains the crystal by up to 1.5% and shifts atoms by up to 0.30 Å."]}, "run_times": {"this_property": ["HSE06 single point with band energies (36 atoms, 20 k-points, bands at 9 k-points, spin-polarised): 71 s on 32 vCPUs (AMD EPYC).", "r²SCAN+U single point with independent-particle optics, 2 runs (36 atoms, 96 k-points, spin-polarised): 1.9 min (1 k-point for the optics, 105 empty bands) and 29 min (156 empty bands) on 16 vCPUs (AMD EPYC).", "Together these used 8.8 vCPU-hours."]}}